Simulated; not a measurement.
{"material": "amorphous SiO₂/largely crystalline HfO₂ with an oxide layer of 75% Nd and 25% In", "family": "dipole layers between amorphous silica and largely crystalline hafnia", "design": {"dopant": "In", "codopant": "Nd", "share": 75}, "added_cations_1e14_per_cm2": {"In": 1.81, "Nd": 5.44}, "method": "Learned potentials made this structure. NEP89 quenched the two films, and PET-MAD relaxed them, and then, with every mass set to 25 u, melted the middle of the stack at 5000 K, held it at 3200 K for 4.5 ps, cooled it to 1400 K in 9 ps and then to 100 K, and relaxed it. r²SCAN in our DFT code at 500 eV (PAW, Γ point, dipole correction) then relaxed it for up to 12 steps, towards 0.12 eV/Å. Atoms tagged 0 stayed where the potentials put them, and those tagged 2 moved as one body. The undoped stacks' and crystalline oxides' values were calculated beforehand in our DFT code, with the same PAW files. A threshold shift is the vacuum step of a blank, which is the same stack with a layer of HfO₂, less this stack's. The learned potential is poor for open 4f shells, so it melted La in place of Nd, and only the DFT relaxation tells the two apart. There Nd is trivalent, with its 4f electrons held in the core, so their levels are left out of the gap.", "check_against_measurements": "This method missed its check: for six elements, differences between mean shifts were 0.32 V off, where 0.25 was allowed and predicting no change gives 0.44. That supports a large change's direction, and not its size. The other quantities are unchecked. No measured shift was compared for In. No measured shift was compared for Nd.", "limits": "There is no silicon channel, gate metal or fixed charge, and the layer was put at the interface by hand. The potentials have no explicit long-range electrostatics. PET-MAD's energies favour large dipoles more than r²SCAN's do, so it probably exaggerates differences between layers. The slab's free faces can set its gap. The melt's height is fixed by an assumed volume for each oxide, which the added thickness mostly repeats.", "note": "This is one small glass. Its step scatters from glass to glass by 0.6 to 1.2 V, depending on the layer, so only the mean of many is a prediction. A state's shares are as our DFT code divides it among the atoms, and another division would give other shares.", "caution": "Some of these results are doubtful; see the notes after them.", "zero_of_the_shifts": "The blank only adds HfO₂ to HfO₂, which should shift nothing, yet its vacuum step lies 0.26 ± 0.05 V from that of the stack with no layer, for an unknown cause. So the zero of these shifts is unsure by about that much, and those from the blank were mostly more negative than the measured ones.", "threshold_shift_of_all_cells_V": {"mean": -0.506, "standard_error": 0.07, "cells": 128, "mean_from_the_stack_with_no_layer": -0.242}, "r2SCAN": {"vacuum_step_hafnia_less_silica_eV": -0.95, "slab_gap_eV": 4.411, "highest_filled_state_shares": {"Si": 0.01, "O": 0.95, "Hf": 0.03, "In": 0.0, "Nd": 0.0}, "lowest_empty_state_shares": {"Si": 0.04, "O": 0.59, "Hf": 0.15, "In": 0.11, "Nd": 0.11}, "threshold_shift_V": -0.828, "largest_force_left_eV_per_angstrom": 1.443, "dopants": {"In": {"effective_coordination_number": 5.56, "oxygen_bond_angstrom": 2.154, "share_of_its_oxygens_on_Si": 0.0, "share_of_its_oxygens_on_Hf": 0.9}, "Nd": {"effective_coordination_number": 5.27, "oxygen_bond_angstrom": 2.384, "share_of_its_oxygens_on_Si": 0.52, "share_of_its_oxygens_on_Hf": 0.52}}, "Si_O_Si_bridges": 43, "oxygens_on_one_Si": 10, "O_O_bonds": 0}, "structure_from_the_learned_potentials": {"cell_angstrom": [10.5, 10.5, 29.0], "elements": "Si O O Si O O O O O O O O O O Si O O O O Si O Si O Si O O O Si O O Si O Si Si O O O O O Si O O Si Si Si Si Si O O O O O O Si Si O O O Si Si Si Si O O O O O O Si Si O O O O O Hf O O Hf Hf O O O Hf Hf O Hf O Hf O O Hf O O O O O O O O O O Hf Hf O Hf O Hf Hf Hf O O Hf O O O O O O O O Hf O O O O O O Hf O O Hf O Hf Hf O Hf O Hf Hf Hf O O O In O Nd O O O O O O Nd Nd Nd Nd O Nd O O O In O", "tags": "01100000110010110111111101010010011001101110101111100110110000110000011012222112121222122211122222122121112111112111221112112121122211112221212211111111111111111111", "positions_angstrom": [[5.218, 5.362, 7.87], [1.536, 6.305, 11.716], [7.891, 4.428, 9.566], [4.324, 3.213, 5.981], [1.137, 1.319, 5.797], [6.629, 0.207, 6.0], [0.399, 10.289, 7.951], [4.559, 6.758, 7.311], [2.319, 2.996, 10.287], [4.672, 7.115, 12.203], [2.836, 3.386, 5.339], [2.194, 7.564, 6.527], [0.848, 8.094, 9.765], [7.838, 1.337, 8.117], [1.477, 3.717, 9.067], [1.788, 5.348, 9.257], [4.456, 1.588, 6.11], [8.917, 9.531, 9.296], [9.19, 6.971, 13.706], [9.498, 0.302, 12.132], [5.606, 5.637, 9.428], [4.306, 9.926, 9.271], [5.422, 9.702, 12.549], [4.95, 2.159, 13.48], [0.028, 6.51, 5.379], [8.06, 9.961, 12.423], [10.154, 7.907, 7.532], [0.93, 6.481, 10.238], [5.563, 3.87, 5.105], [4.366, 4.037, 7.404], [1.724, 9.854, 12.396], [4.326, 9.26, 6.159], [7.028, 4.199, 5.807], [9.355, 4.828, 9.012], [9.884, 6.032, 9.963], [3.38, 8.829, 8.523], [7.637, 2.713, 6.015], [5.105, 8.925, 10.243], [6.394, 1.542, 12.893], [1.472, 2.885, 6.076], [3.913, 2.329, 12.204], [7.493, 5.938, 11.694], [4.512, 8.6, 11.724], [0.607, 7.782, 6.209], [2.924, 1.7, 11.073], [0.201, 0.11, 6.33], [7.965, 5.935, 13.252], [5.74, 4.064, 11.38], [0.132, 9.612, 12.005], [0.26, 9.004, 15.915], [1.884, 9.483, 13.94], [1.792, 2.91, 7.667], [9.182, 0.542, 6.018], [6.7, 4.996, 10.55], [8.208, 0.513, 9.543], [9.522, 5.233, 7.428], [6.813, 0.462, 10.429], [3.58, 0.663, 10.041], [10.381, 8.952, 8.764], [7.81, 1.194, 6.515], [5.103, 0.162, 6.551], [3.623, 8.076, 7.098], [10.371, 3.567, 9.258], [9.244, 1.112, 10.719], [5.194, 0.178, 8.159], [0.514, 9.245, 5.495], [6.644, 5.122, 7.102], [0.252, 3.848, 5.603], [9.777, 5.136, 5.841], [6.623, 0.154, 12.032], [1.826, 0.935, 11.972], [8.309, 4.967, 5.119], [9.147, 2.327, 18.824], [5.388, 8.442, 22.07], [5.39, 5.723, 21.886], [1.892, 6.977, 23.467], [1.891, 5.724, 21.886], [3.806, 9.47, 16.382], [8.922, 5.87, 19.838], [5.386, 1.722, 23.459], [7.108, 9.815, 20.282], [3.636, 0.429, 23.824], [3.634, 9.705, 20.102], [7.137, 9.56, 22.356], [0.139, 4.315, 22.373], [1.886, 3.197, 22.077], [3.648, 8.49, 18.259], [7.135, 2.869, 23.893], [8.885, 1.722, 23.462], [8.888, 3.2, 22.08], [7.164, 4.512, 20.145], [3.432, 3.179, 18.569], [5.564, 9.911, 18.143], [7.137, 8.124, 23.89], [1.882, 0.473, 21.872], [8.892, 5.728, 21.892], [8.885, 0.475, 21.873], [1.89, 8.444, 22.069], [8.549, 4.549, 13.933], [0.136, 2.868, 23.895], [5.386, 0.471, 21.872], [8.854, 9.688, 18.24], [3.638, 4.312, 22.366], [0.104, 3.522, 17.985], [0.165, 4.615, 20.174], [5.353, 5.863, 19.647], [3.64, 8.125, 23.888], [1.894, 5.981, 19.617], [5.323, 0.521, 16.301], [7.266, 3.357, 18.264], [7.205, 6.975, 19.648], [5.246, 4.293, 18.231], [5.389, 6.976, 23.468], [3.686, 7.032, 19.886], [6.864, 6.367, 14.412], [3.748, 1.762, 19.957], [7.135, 0.427, 23.828], [3.642, 5.68, 23.841], [5.236, 7.134, 17.852], [0.111, 10.275, 20.223], [3.586, 4.547, 20.216], [3.639, 9.56, 22.352], [10.076, 2.86, 16.247], [3.226, 5.759, 14.401], [7.139, 5.681, 23.846], [1.975, 4.575, 18.108], [8.889, 8.446, 22.078], [10.468, 7.129, 19.487], [8.731, 0.543, 19.72], [5.389, 3.196, 22.074], [0.146, 5.681, 23.849], [1.885, 1.722, 23.46], [8.952, 4.878, 18.06], [5.406, 0.534, 19.84], [8.705, 5.699, 15.882], [7.254, 4.334, 16.362], [0.14, 9.562, 22.354], [0.134, 0.427, 23.829], [8.891, 6.979, 23.474], [1.964, 0.528, 19.766], [7.138, 4.314, 22.371], [6.678, 1.934, 16.955], [3.636, 2.87, 23.89], [0.143, 8.125, 23.888], [0.172, 8.478, 17.899], [9.643, 1.073, 13.533], [1.272, 6.95, 14.368], [5.194, 3.605, 14.13], [6.976, 10.396, 15.36], [1.88, 9.874, 18.142], [2.073, 7.29, 17.97], [4.337, 1.128, 14.569], [1.485, 2.131, 18.671], [3.785, 5.068, 12.185], [8.644, 9.05, 14.813], [2.005, 0.271, 15.848], [8.164, 2.413, 14.906], [8.21, 7.47, 16.665], [5.14, 5.418, 15.681], [2.922, 9.046, 11.658], [3.872, 1.825, 17.16], [6.859, 1.813, 19.629], [7.11, 8.439, 18.19], [0.137, 5.827, 15.958]]}, "structure_after_r2SCAN": {"cell_angstrom": [10.5, 10.5, 29.0], "elements": "Si O O Si O O O O O O O O O O Si O O O O Si O Si O Si O O O Si O O Si O Si Si O O O O O Si O O Si Si Si Si Si O O O O O O Si Si O O O Si Si Si Si O O O O O O Si Si O O O O O Hf O O Hf Hf O O O Hf Hf O Hf O Hf O O Hf O O O O O O O O O O Hf Hf O Hf O Hf Hf Hf O O Hf O O O O O O O O Hf O O O O O O Hf O O Hf O Hf Hf O Hf O Hf Hf Hf O O O In O Nd O O O O O O Nd Nd Nd Nd O Nd O O O In O", "tags": "01100000110010110111111101010010011001101110101111100110110000110000011012222112121222122211122222122121112111112111221112112121122211112221212211111111111111111111", "positions_angstrom": [[5.218, 5.362, 7.87], [1.553, 6.295, 11.689], [7.864, 4.435, 9.507], [4.324, 3.213, 5.981], [1.137, 1.319, 5.797], [6.629, 0.207, 6.0], [0.399, 10.289, 7.951], [4.559, 6.758, 7.311], [2.211, 2.938, 10.275], [4.729, 7.06, 12.079], [2.836, 3.386, 5.339], [2.194, 7.564, 6.527], [0.867, 8.048, 9.71], [7.838, 1.337, 8.117], [1.43, 3.694, 9.052], [1.786, 5.308, 9.249], [4.456, 1.588, 6.11], [8.902, 9.535, 9.286], [9.384, 7.0, 13.428], [9.47, 0.175, 11.994], [5.532, 5.609, 9.429], [4.323, 9.905, 9.247], [5.313, 9.704, 12.45], [4.855, 2.24, 13.347], [0.028, 6.51, 5.379], [7.977, 9.894, 12.295], [10.154, 7.907, 7.532], [0.94, 6.452, 10.211], [5.563, 3.87, 5.105], [4.366, 4.037, 7.404], [1.716, 9.673, 12.083], [4.326, 9.26, 6.159], [7.028, 4.199, 5.807], [9.34, 4.817, 8.996], [9.898, 5.993, 9.963], [3.38, 8.829, 8.523], [7.637, 2.713, 6.015], [5.215, 8.903, 10.146], [6.329, 1.476, 12.916], [1.472, 2.885, 6.076], [3.946, 2.368, 11.988], [7.526, 6.23, 11.385], [4.529, 8.525, 11.576], [0.607, 7.782, 6.209], [2.897, 1.655, 10.991], [0.201, 0.11, 6.33], [8.086, 6.08, 12.896], [5.897, 4.168, 11.474], [0.119, 9.567, 11.647], [0.152, 8.968, 15.46], [1.842, 9.175, 13.577], [1.792, 2.91, 7.667], [9.182, 0.542, 6.018], [6.714, 5.078, 10.487], [8.176, 0.517, 9.514], [9.522, 5.233, 7.428], [6.762, 0.515, 10.381], [3.567, 0.655, 9.952], [10.381, 8.952, 8.764], [7.81, 1.194, 6.515], [5.103, 0.162, 6.551], [3.623, 8.076, 7.098], [10.329, 3.537, 9.228], [9.187, 1.135, 10.695], [5.194, 0.178, 8.159], [0.514, 9.245, 5.495], [6.644, 5.122, 7.102], [0.252, 3.848, 5.603], [9.777, 5.136, 5.841], [6.538, 0.127, 11.947], [1.902, 0.803, 11.939], [8.309, 4.967, 5.119], [9.048, 2.448, 18.13], [5.197, 8.608, 21.394], [5.199, 5.888, 21.21], [1.701, 7.143, 22.792], [1.7, 5.889, 21.21], [3.582, 9.557, 15.849], [8.752, 5.993, 19.17], [5.195, 1.888, 22.783], [6.933, 10.002, 19.612], [3.446, 0.594, 23.148], [3.378, 9.901, 19.464], [6.946, 9.725, 21.68], [-0.052, 4.48, 21.698], [1.695, 3.363, 21.401], [3.436, 8.6, 17.696], [6.944, 3.035, 23.218], [8.694, 1.888, 22.786], [8.697, 3.366, 21.405], [6.996, 4.647, 19.468], [3.366, 3.307, 18.113], [5.282, 9.8, 17.721], [6.946, 8.289, 23.214], [1.691, 0.639, 21.197], [8.701, 5.894, 21.216], [8.694, 0.641, 21.197], [1.699, 8.61, 21.394], [8.585, 4.616, 13.419], [-0.055, 3.034, 23.219], [5.196, 0.637, 21.196], [8.698, 9.902, 17.531], [3.447, 4.478, 21.69], [0.086, 3.675, 17.174], [0.015, 4.736, 19.499], [5.236, 6.009, 18.972], [3.449, 8.291, 23.213], [1.722, 6.1, 18.988], [5.242, 0.389, 15.914], [7.187, 3.373, 17.616], [7.047, 7.123, 18.922], [5.137, 4.408, 17.543], [5.198, 7.141, 22.793], [3.537, 7.174, 19.253], [7.064, 6.564, 14.106], [3.42, 1.998, 19.628], [6.944, 0.593, 23.153], [3.451, 5.846, 23.165], [5.025, 7.16, 17.166], [-0.066, 10.374, 19.528], [3.489, 4.704, 19.578], [3.448, 9.726, 21.676], [10.132, 2.629, 15.603], [3.212, 5.815, 14.171], [6.948, 5.846, 23.17], [1.94, 4.691, 17.526], [8.698, 8.612, 21.402], [10.32, 7.256, 19.009], [8.526, 0.694, 19.06], [5.198, 3.362, 21.398], [-0.045, 5.847, 23.173], [1.694, 1.888, 22.785], [8.806, 4.87, 17.46], [5.109, 0.754, 19.132], [8.697, 5.678, 15.49], [7.2, 4.33, 15.732], [-0.051, 9.728, 21.678], [-0.057, 0.593, 23.153], [8.7, 7.144, 22.798], [1.78, 0.728, 19.115], [6.947, 4.48, 21.695], [6.793, 1.845, 16.151], [3.445, 3.035, 23.214], [-0.048, 8.29, 23.212], [-0.048, 8.664, 17.499], [9.674, 0.753, 13.481], [1.256, 6.911, 14.244], [4.99, 3.715, 13.913], [6.619, 9.479, 15.531], [1.687, 9.992, 17.528], [1.833, 7.396, 17.358], [4.129, 1.233, 14.383], [1.518, 2.226, 17.764], [3.771, 5.039, 12.074], [8.551, 8.951, 14.564], [1.71, 0.209, 15.282], [8.231, 2.546, 14.375], [8.486, 7.401, 16.42], [5.183, 5.643, 15.306], [2.949, 8.949, 11.321], [4.359, 1.65, 17.351], [6.702, 1.93, 18.959], [6.973, 8.61, 17.416], [0.122, 5.371, 15.67]]}, "notes_on_the_results": {"known_limit": "Where our DFT code holds a lanthanide's 4f shell in the core, it uses pslibrary's PAW files with an added f projector. That projector was set by agreement with VASP, so a repeat in VASP isn't wholly independent. "}, "run_times": ["melt and quench of 2 cells with the learned potential PET-MAD, 64 runs (164 atoms): 2,383 to 6,488 s each on 4 vCPUs (AMD EPYC, Intel Xeon).", "r²SCAN relaxation in our DFT code, 128 runs (164 atoms): 178 to 1,226 s each on 16 vCPUs (AMD EPYC, Intel Xeon).", "HSE06 single point in our DFT code, 4 runs (164 atoms): 500 to 1,017 s each on 16 vCPUs (AMD EPYC, Intel Xeon)."]}